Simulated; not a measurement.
{"material": "ZrO2 with Y on 6.25% of the cation sites and Nb on 6.25% of the cation sites, as a (001) film at 0% biaxial strain", "series": ["Fluorite oxides with 2 Y on cation sites and 2 Nb on cation sites, in a cell of 32 formula units, as a (001) film at 0% strain: the host changes", "ZrO2 with 2 X on cation sites and 2 Nb on cation sites, in a cell of 32 formula units, as a (001) film at 0% strain: the element X changes", "ZrO2 with 2 Y on cation sites and 2 Nb on cation sites, in a cell of 32 formula units, as a (001) film: the strain changes"], "method": "Plane-wave PAW DFT in our DFT code, with static nuclei, in a neutral periodic cell of 32 formula units, Zr28Y2Nb2O64. Structures were searched with the learned potential PET-MAD, which also proposed the steps, and relaxed on r²SCAN+rVV10's forces at the k-point (¼, ¼, ¼). Values in r²SCAN, PBEsol and LDA are each relaxed again in that functional, on its own lattice, and HSE06's are single points on the r²SCAN+rVV10 structures. Energies, gaps and charges are taken on four k-points that include Γ, after a search for lower electronic states, which also tries spin in the main method, and in the others if the gap is narrow. A gap is between the last filled and the first empty level there, a defect's included. The smooth cutoff is centred at 570 eV, or 510 eV in HSE06. The film is a bulk cell with no surfaces, whose plane is held at this strain from the same composition's stress-free polar phase (positive is tensile). It can stretch and shear out of that plane. The polar phase's long axis is a, its polar and spacer layers alternate along b, and its polar axis is c. Space groups are those of the pure oxides. The starting state was tested for a plateau by relaxing its atoms further, towards 0.001 eV/Å, and then its cell if they moved, and any fall of over 0.5 meV per formula unit was kept. The reversed states and any minimum on a route weren't tested so. The cations are in one fixed quasi-random arrangement. Coordinations are Hoppe's effective ones, with their weighted bond lengths. The dopants' and vacancies' sites aren't searched again in the reversed state, so it can differ in energy. Uniform reversal is a climbing elastic band on which the rows of anions along c are held in step, as is the ions' net shift along a and b. The atoms are otherwise free. A barrier is its top over the starting state. That top wasn't tested for a second unstable direction, so a lower way may lie beside it. The polarisation is half the charge that a reversal moves along c, by Berry phases. Those phases, and the images' and the reversed state's energies, are at (¼, ¼, ¼). The steepest slope is the field along c at which the band's own path would run downhill throughout. Nothing is relaxed in a field, so it only estimates the intrinsic coercive field. Real films switch by nuclei and moving walls, at lower fields. The free path holds no atoms, and its barrier depends on the cell's size. It was searched with PET-MAD, on which its way between the saddles rests. The other methods have only the saddle that is highest in the main one.", "known_errors": ["The checks against measurements give mean differences, for r²SCAN+rVV10 unless another method is named. Our marks were set beforehand. A value's is in brackets, and changes between compositions or stresses have to be within 50% of their size, with 80% going the right way.", "The polarisation by the tetragonal route, against spontaneous ones inferred from Y-doped HfO2 films: 12% off on 3 values (mark 20%). This met our marks.", "That polarisation, against √3 times the remanent one of (111) HfO2 films with Ce, Y or Zr: 2.1 times as large on 5 values (mark 20%); the changes are 46% off; 2 of 2 go the right way. This missed our marks. A remanent value counts only the part of a film that is polar and switches.", "The steepest slope of a uniform reversal's energy against its polarisation, on the route where it's least, against the coercive fields along c of (111) HfO2 films with Ce, Y or Zr: 7.7 times as large on 5 values (mark 50%). This missed our marks. Films switch by nuclei and moving walls.", "Barriers have no measured values. Other dopants weren't checked, nor the effects of vacancies or strain.", "VASP's r²SCAN+rVV10 differs by 4% on 22 barriers (of 74 meV per formula unit on average).", "In undoped crystals, on 24 barriers (of 106 meV per formula unit on average), the differences from the RPA are 5% for r²SCAN+rVV10, 7% for r²SCAN, 5% for PBEsol, 9% for LDA and 12% for HSE06.", "The free path is searched twice, the second time harder, and the lower sound one is kept. ", "Our DFT code warns that the Berry phases' mesh is coarse, but 2×2×4 k-points changed 15 polarisations by 0.3% at most.", "Another quasi-random arrangement of the dopants changed 48 uniform barriers by 11% on average, and 37 meV per formula unit at most."], "starting_state": {"r²SCAN+rVV10": {"a_b_c_A": [5.276, 5.069, 5.092], "angles_deg": [89.8, 89.9, 90.0], "volume_per_cation_site_A3": 34.04, "by_element": {"Y": {"coordination": 6.8, "bond_A": 2.263, "bader_charge_e": 2.25}, "Zr": {"coordination": 6.7, "bond_A": 2.146, "bader_charge_e": 2.69}, "Nb": {"coordination": 6.4, "bond_A": 2.042, "bader_charge_e": 2.88}, "O": {"coordination": 3.3, "bond_A": 2.141, "bader_charge_e": -1.34}}, "mean_anion_shifts_from_fluorite_A": {"tetragonal_along_a": 0.357, "polar_along_c": 0.284, "antipolar_along_c": 0.276}, "mean_stress_in_the_plane_GPa": 0.0}, "gap_eV": {"r²SCAN+rVV10": 3.59, "HSE06": 4.69}}, "uniform_reversal": {"by the tetragonal structure": {"motion": "The threefold oxygens go back through their fluorite sites, and the same layers end polar.", "barrier_meV_per_formula_unit": {"r²SCAN+rVV10": 32.5, "r²SCAN": 30.9, "PBEsol": 32.7, "LDA": 31.0, "HSE06": 29.3}, "polarisation_uC_per_cm2": {"r²SCAN+rVV10": 52.9, "r²SCAN": 50.7, "PBEsol": 53.7, "LDA": 56.0}, "steepest_slope_as_a_field_there_and_back_MV_per_cm": {"r²SCAN+rVV10": [8.8, 8.6], "r²SCAN": [8.5, 7.8], "PBEsol": [9.1, 8.6], "LDA": [8.8, 9.1]}, "reversed_state's_energy_meV_per_formula_unit": {"r²SCAN+rVV10": -3.2, "r²SCAN": -3.2, "PBEsol": -3.1, "LDA": -3.2}, "r²SCAN+rVV10": {"tetragonal_minimum": "yes", "anions'_mean_travel_against_the_cations_A": 0.568, "effective_charge_of_an_anion_over_that_travel_e": -1.98, "images": {"charge_switched_uC_per_cm2": [0.0, 7.0, 13.8, 20.4, 27.5, 39.6, 53.1, 66.1, 77.8, 85.1, 92.0, 98.9, 105.8], "energy_meV_per_formula_unit": [0.0, 6.1, 18.4, 28.4, 32.5, 25.2, 16.1, 22.8, 29.3, 25.3, 14.8, 2.7, -3.2], "largest_force_left_eV_per_A": 0.04}}, "top": {"r²SCAN+rVV10": {"a_b_c_A": [5.276, 5.069, 5.107], "angles_deg": [89.7, 89.3, 90.0], "volume_per_cation_site_A3": 34.14, "by_element": {"Y": {"coordination": 7.1, "bond_A": 2.287, "bader_charge_e": 2.26}, "Zr": {"coordination": 6.3, "bond_A": 2.134, "bader_charge_e": 2.69}, "Nb": {"coordination": 5.0, "bond_A": 1.968, "bader_charge_e": 2.86}, "O": {"coordination": 3.1, "bond_A": 2.128, "bader_charge_e": -1.34}}, "mean_anion_shifts_from_fluorite_A": {"tetragonal_along_a": 0.312, "polar_along_c": 0.129, "antipolar_along_c": 0.104}, "mean_stress_in_the_plane_GPa": -0.7}, "gap_eV": {"r²SCAN+rVV10": 3.77, "HSE06": 4.86}}}, "with the layers changing roles": {"motion": "The spacer layers turn polar as the polar ones turn into spacers. Halfway is the Pbcn structure, or the tetragonal one where the antipolar shift vanishes.", "barrier_meV_per_formula_unit": {"r²SCAN+rVV10": 33.0, "r²SCAN": 30.5, "PBEsol": 33.2, "LDA": 32.6, "HSE06": 29.7}, "polarisation_uC_per_cm2": {"r²SCAN+rVV10": 53.1, "r²SCAN": 50.9, "PBEsol": 53.9, "LDA": 56.1}, "steepest_slope_as_a_field_there_and_back_MV_per_cm": {"r²SCAN+rVV10": [8.1, 9.1], "r²SCAN": [7.6, 8.4], "PBEsol": [8.0, 9.1], "LDA": [8.4, 9.5]}, "reversed_state's_energy_meV_per_formula_unit": {"PBEsol": -1.5, "LDA": -1.4}, "antipolar_shift_near_halfway_A": {"r²SCAN+rVV10": 0.01, "r²SCAN": 0.01, "PBEsol": 0.01, "LDA": 0.01}, "r²SCAN+rVV10": {"anions'_mean_travel_against_the_cations_A": 0.57, "effective_charge_of_an_anion_over_that_travel_e": -1.98, "images": {"charge_switched_uC_per_cm2": [0.0, 13.6, 29.5, 37.0, 43.2, 48.8, 55.3, 61.1, 68.5, 77.9, 87.2, 96.2, 106.2], "energy_meV_per_formula_unit": [0.0, 17.3, 31.9, 29.1, 24.7, 21.5, 21.0, 23.7, 29.1, 32.8, 26.3, 10.0], "largest_force_left_eV_per_A": 0.04}}, "top": {"r²SCAN+rVV10": {"a_b_c_A": [5.276, 5.069, 5.106], "angles_deg": [89.8, 91.3, 90.0], "volume_per_cation_site_A3": 34.13, "by_element": {"Y": {"coordination": 7.1, "bond_A": 2.286, "bader_charge_e": 2.26}, "Zr": {"coordination": 6.3, "bond_A": 2.133, "bader_charge_e": 2.69}, "Nb": {"coordination": 5.5, "bond_A": 1.999, "bader_charge_e": 2.87}, "O": {"coordination": 3.1, "bond_A": 2.129, "bader_charge_e": -1.34}}, "mean_anion_shifts_from_fluorite_A": {"tetragonal_along_a": 0.314, "polar_along_c": -0.126, "antipolar_along_c": 0.107}, "mean_stress_in_the_plane_GPa": -0.9}, "gap_eV": {"r²SCAN+rVV10": 3.69, "HSE06": 4.79}}}, "across the cation planes": {"motion": "The threefold oxygens go on through a plane of cations, by the Pbcm structure. That moves charge the opposite way to the other two routes.", "barrier_meV_per_formula_unit": {"r²SCAN+rVV10": 125.6, "r²SCAN": 138.8, "PBEsol": 130.6, "LDA": 127.2, "HSE06": 159.3}, "polarisation_uC_per_cm2": {"r²SCAN+rVV10": 66.8, "r²SCAN": 68.4, "PBEsol": 66.6, "LDA": 66.2}, "steepest_slope_as_a_field_there_and_back_MV_per_cm": {"r²SCAN+rVV10": [13.7, 13.7], "r²SCAN": [14.6, 14.6], "PBEsol": [14.6, 14.6], "LDA": [14.6, 14.8]}, "reversed_state's_energy_meV_per_formula_unit": {"r²SCAN+rVV10": 0.5, "r²SCAN": 0.6, "PBEsol": 0.3, "LDA": 0.2}, "r²SCAN+rVV10": {"anions'_mean_travel_against_the_cations_A": 0.704, "effective_charge_of_an_anion_over_that_travel_e": -2.02, "images": {"charge_switched_uC_per_cm2": [0.0, 8.8, 20.1, 34.0, 49.6, 66.5, 83.9, 99.8, 113.6, 124.8, 133.5], "energy_meV_per_formula_unit": [0.0, 8.3, 35.6, 75.6, 111.2, 125.4, 110.8, 75.2, 35.6, 8.7, 0.5], "largest_force_left_eV_per_A": 0.03}}, "top": {"r²SCAN+rVV10": {"a_b_c_A": [5.276, 5.069, 4.976], "angles_deg": [90.2, 89.9, 90.0], "volume_per_cation_site_A3": 33.27, "by_element": {"Y": {"coordination": 6.7, "bond_A": 2.275, "bader_charge_e": 2.24}, "Zr": {"coordination": 6.2, "bond_A": 2.135, "bader_charge_e": 2.68}, "Nb": {"coordination": 5.8, "bond_A": 1.999, "bader_charge_e": 2.86}, "O": {"coordination": 3.0, "bond_A": 2.117, "bader_charge_e": -1.33}}, "mean_anion_shifts_from_fluorite_A": {"tetragonal_along_a": 0.37, "polar_along_c": 0.62, "antipolar_along_c": 0.62}, "mean_stress_in_the_plane_GPa": 1.1}, "gap_eV": {"r²SCAN+rVV10": 3.72, "HSE06": 4.75}}}}, "easiest_uniform_route": {"r²SCAN+rVV10": "by the tetragonal structure or with the layers changing roles (within 2 meV)", "r²SCAN": "with the layers changing roles or by the tetragonal structure (within 2 meV)", "PBEsol": "by the tetragonal structure or with the layers changing roles (within 2 meV)", "LDA": "by the tetragonal structure or with the layers changing roles (within 2 meV)", "HSE06": "by the tetragonal structure or with the layers changing roles (within 2 meV)"}, "lowest_free_path_found": {"search": "PET-MAD relaxed 14 paths, towards 3 reversed states. The one that was kept, by its r²SCAN+rVV10 top, began as the route with the layers changing roles, taken as a moving front. It has 2 high summits in PET-MAD, of which r²SCAN+rVV10 refined 1.", "barrier_meV_per_formula_unit": {"r²SCAN+rVV10": 28.4, "r²SCAN": 26.8, "PBEsol": 29.0, "LDA": 27.0, "HSE06": 26.0}, "r²SCAN+rVV10": {"barrier_eV_per_cell": 0.91, "barrier_over_the_lowest_uniform_one": 0.87, "rows_of_oxygen_at_the_top": {"under a fifth of the way": 8, "on their way": 8, "over four fifths of the way": 0}}, "top": {"r²SCAN+rVV10": {"a_b_c_A": [5.276, 5.069, 5.106], "angles_deg": [89.4, 89.3, 90.0], "volume_per_cation_site_A3": 34.14, "by_element": {"Y": {"coordination": 7.2, "bond_A": 2.295, "bader_charge_e": 2.26}, "Zr": {"coordination": 6.4, "bond_A": 2.137, "bader_charge_e": 2.69}, "Nb": {"coordination": 5.1, "bond_A": 1.974, "bader_charge_e": 2.86}, "O": {"coordination": 3.1, "bond_A": 2.131, "bader_charge_e": -1.34}}, "mean_anion_shifts_from_fluorite_A": {"tetragonal_along_a": 0.31, "polar_along_c": 0.125, "antipolar_along_c": 0.103}, "mean_stress_in_the_plane_GPa": -0.4}, "gap_eV": {"r²SCAN+rVV10": 3.8, "HSE06": 4.89}}}, "changes": {"from": "ZrO2 with Y on 6.25% of the cation sites and Nb on 6.25% of the cation sites, stress-free", "the barrier to uniform reversal by the tetragonal structure, in meV per formula unit": {"HSE06": 0.8, "methods_agree_on_the_sign": "too close to tell", "note": "In the other case the band may not take the lowest way."}, "the barrier to uniform reversal with the layers changing roles, in meV per formula unit": {"r²SCAN+rVV10": -0.2, "r²SCAN": -0.6, "PBEsol": -0.5, "LDA": 0.0, "HSE06": -1.3, "methods_agree_on_the_sign": "too close to tell"}, "the barrier to uniform reversal across the cation planes, in meV per formula unit": {"r²SCAN+rVV10": 3.0, "r²SCAN": 3.8, "PBEsol": 3.0, "LDA": 2.2, "HSE06": 4.1, "methods_agree_on_the_sign": "yes"}, "the barrier on the lowest free path found, in meV per formula unit": {"r²SCAN+rVV10": 0.6, "r²SCAN": 0.7, "PBEsol": 0.7, "LDA": 0.8, "HSE06": 0.3, "methods_agree_on_the_sign": "too close to tell", "note": "The two paths lead to different reversed states, by different routes, which the methods can rank differently. The two paths differ in kind, as only one has its rows in step at its top."}, "the polarisation that reverses by the tetragonal structure, in μC/cm²": {"r²SCAN+rVV10": -0.1, "r²SCAN": -0.1, "PBEsol": -0.1, "LDA": -0.1, "methods_agree_on_the_sign": "too close to tell"}, "the polarisation that reverses across the cation planes, in μC/cm²": {"r²SCAN+rVV10": 0.1, "r²SCAN": 0.2, "PBEsol": 0.1, "LDA": 0.1, "methods_agree_on_the_sign": "too close to tell"}}, "r²SCAN+rVV10_structure_at_the_top_by_the_tetragonal_structure": {"cell_A": [[10.551, 0.0, 0.0], [0.0, 10.138, 0.0], [0.12, 0.06, 10.214]], "fractional_positions": {"Y": "0.0066 0.0017 0.0158; 0.5094 0.4966 0.5150", "Zr": "0.0089 0.0055 0.5100; 0.9920 0.2479 0.2602; 0.9985 0.2457 0.7586; 0.0017 0.5010 0.0108; 0.0070 0.5022 0.5113; 0.9932 0.7465 0.2631; 0.9895 0.7465 0.7614; 0.2443 0.0049 0.2568; 0.2413 0.0031 0.7577; 0.2570 0.2423 0.0036; 0.2598 0.2484 0.5097; 0.2416 0.5049 0.7615; 0.2580 0.7499 0.0132; 0.2553 0.7478 0.5086; 0.5078 0.0031 0.0122; 0.5057 0.0007 0.5069; 0.4935 0.2459 0.2618; 0.4930 0.2417 0.7593; 0.5057 0.5053 0.0089; 0.4982 0.7451 0.2576; 0.7421 0.0108 0.2602; 0.7487 0.0029 0.7646; 0.7585 0.2490 0.0088; 0.7598 0.2477 0.5160; 0.7398 0.5070 0.2578; 0.7462 0.5020 0.7597; 0.7614 0.7550 0.0122; 0.7588 0.7440 0.5072", "Nb": "0.2425 0.5046 0.2578; 0.4903 0.7451 0.7574", "O": "0.1459 0.1370 0.1418; 0.1051 0.1396 0.3893; 0.1468 0.1293 0.6351; 0.1143 0.1413 0.8845; 0.0833 0.3943 0.1599; 0.1694 0.3961 0.3968; 0.0975 0.3814 0.6457; 0.1618 0.3911 0.9063; 0.1529 0.6259 0.1440; 0.1032 0.6365 0.3909; 0.1460 0.6315 0.6394; 0.0980 0.6352 0.8929; 0.1037 0.8763 0.1642; 0.1674 0.8959 0.4137; 0.0830 0.8894 0.6602; 0.1680 0.8854 0.9049; 0.3935 0.1281 0.1343; 0.3541 0.1046 0.3902; 0.3956 0.1198 0.6346; 0.3574 0.1071 0.8877; 0.3259 0.3730 0.1606; 0.4096 0.3445 0.4087; 0.3434 0.3667 0.6589; 0.4153 0.3529 0.9143; 0.3953 0.6207 0.1408; 0.3443 0.6074 0.3837; 0.3951 0.6283 0.6482; 0.3492 0.6109 0.8943; 0.3500 0.8748 0.1435; 0.4157 0.8496 0.4076; 0.3355 0.8634 0.6538; 0.4201 0.8513 0.8991; 0.6417 0.1344 0.1330; 0.6020 0.1297 0.3824; 0.6472 0.1181 0.6316; 0.6055 0.1382 0.8865; 0.5779 0.3961 0.1649; 0.6693 0.3829 0.4041; 0.6040 0.3738 0.6668; 0.6658 0.4031 0.9202; 0.6451 0.6331 0.1284; 0.6103 0.6383 0.3802; 0.6474 0.6325 0.6401; 0.5929 0.6427 0.8796; 0.5933 0.8902 0.1604; 0.6657 0.8934 0.4143; 0.5766 0.8793 0.6661; 0.6628 0.8985 0.9156; 0.8858 0.1280 0.1437; 0.8539 0.1137 0.3928; 0.8989 0.1181 0.6398; 0.8544 0.1236 0.8843; 0.8370 0.3712 0.1508; 0.9187 0.3572 0.4101; 0.8474 0.3654 0.6539; 0.9129 0.3638 0.9014; 0.8977 0.6247 0.1364; 0.8553 0.6116 0.3872; 0.8969 0.6167 0.6375; 0.8473 0.6171 0.8898; 0.8438 0.8680 0.1591; 0.9173 0.8562 0.4126; 0.8301 0.8594 0.6568; 0.9034 0.8607 0.8985"}}, "run_times": ["tighter r²SCAN+rVV10 relaxations of the phases in our DFT code, 6 runs (96 atoms): 41 to 179 s each on 8 vCPUs (AMD EPYC, Intel Xeon).", "one route's r²SCAN+rVV10 relaxations and elastic bands in our DFT code, with starts and steps from PET-MAD, 3 runs (96 atoms): 625 to 1,133 s each on 8 vCPUs (AMD EPYC, Intel Xeon).", "a search for paths with PET-MAD, and its r²SCAN+rVV10 saddles in our DFT code, 2 runs (96 atoms): 1,618 to 1,713 s each on 16 vCPUs (Intel Xeon).", "r²SCAN+rVV10 single points in our DFT code, with a search for lower electronic states and Bader charges (96 atoms): 2,321 s on 8 vCPUs (Intel Xeon).", "the phases, bands and saddle relaxed again in r²SCAN, in our DFT code, with steps from PET-MAD (96 atoms): 2,424 s on 8 vCPUs (Intel Xeon).", "tighter r²SCAN relaxations of the phases in our DFT code (96 atoms): 342 s on 8 vCPUs (Intel Xeon).", "r²SCAN single points in our DFT code, with a search for lower electronic states (96 atoms): 651 s on 8 vCPUs (Intel Xeon).", "the phases, bands and saddle relaxed again in PBEsol, in our DFT code, with steps from PET-MAD (96 atoms): 1,639 s on 8 vCPUs (Intel Xeon).", "tighter PBEsol relaxations of the phases in our DFT code (96 atoms): 152 s on 8 vCPUs (AMD EPYC).", "PBEsol single points in our DFT code, with a search for lower electronic states (96 atoms): 140 s on 8 vCPUs (AMD EPYC).", "the phases, bands and saddle relaxed again in LDA, in our DFT code, with steps from PET-MAD (96 atoms): 1,967 s on 8 vCPUs (Intel Xeon).", "tighter LDA relaxations of the phases in our DFT code (96 atoms): 576 s on 8 vCPUs (Intel Xeon).", "LDA single points in our DFT code, with a search for lower electronic states (96 atoms): 106 s on 8 vCPUs (AMD EPYC).", "HSE06 single points in our DFT code, with a search for lower electronic states (96 atoms): 2,066 s on 16 vCPUs (AMD EPYC).", "r²SCAN+rVV10 single points in our DFT code, with a search for lower electronic states and Berry phases (96 atoms): 2,655 s on 8 vCPUs (AMD EPYC).", "r²SCAN single points in our DFT code, with a search for lower electronic states and Berry phases (96 atoms): 2,157 s on 8 vCPUs (Intel Xeon).", "PBEsol single points in our DFT code, with a search for lower electronic states and Berry phases (96 atoms): 679 s on 8 vCPUs (AMD EPYC).", "LDA single points in our DFT code, with a search for lower electronic states and Berry phases (96 atoms): 495 s on 8 vCPUs (AMD EPYC)."]}